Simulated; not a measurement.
{"formula": "Sb5O7I", "space_group": "P2_1/c", "property": "effective masses", "method": {"name": "r²SCAN+rVV10 without spin–orbit coupling or phonons, as the bare bands' conductivity masses, averaged over each edge's carriers at 300 K", "program": "The DFT code and BoltzTraP2 26.3.1", "known_error": "In our tests against HSE06 with spin–orbit coupling, r²SCAN's mean masses were 8% off for the electrons of 12 semiconductors and 13% off for the holes of nine, which were mostly too light."}, "notes": ["A carrier's mass is the harmonic mean over directions.", "The distance to the next band is the least at one k-point, among the states within 0.1 eV of the edge.", "Spin–orbit coupling on its heavy atoms can change the masses markedly.", "Coordinates of k are in the reciprocal axes of the conventional cell.", "The remaining notes are on the crystal's structure and ground state.", "The gap in r²SCAN+rVV10 is typically 20 to 30% too narrow, by our tests.", "With spin–orbit coupling a gap in r²SCAN+rVV10 is usually too narrow, so it needn't be nearer the real one than the gap without."], "caution": "Some of these results are doubtful; see the notes after them.", "values": {"electron_mass_mₑ": 1.4, "electron_masses_by_direction_mₑ": {"at 29° from the normal to the bc plane": 0.87, "at 10° from [10−1]": 1.3, "along b": 5.6}, "electron_mass_within_layers_mₑ": 1.0, "electron_density_of_states_mass_mₑ": 2.5, "effective_density_of_conduction_states_at_300_K_per_cm3": 1e+20, "conduction_bottom_at": "Γ", "distance_to_the_next_conduction_band_eV": 0.0, "hole_mass_mₑ": 1.6, "hole_masses_by_direction_mₑ": {"along b": 0.61, "at 2° from a": 4.9, "at 2° from the normal to the ab plane": 22}, "hole_mass_within_layers_mₑ": 8.0, "hole_density_of_states_mass_mₑ": 3.3, "effective_density_of_valence_states_at_300_K_per_cm3": 1.5e+20, "valence_top_at": "Γ", "distance_to_the_next_valence_band_eV": 0.0}, "structure": {"cell": {"a": 6.77, "b": 12.652, "c": 13.475, "beta": 121.19}, "sites": [["Sb", "4e", 0.0424, 0.2363, 0.0963], ["Sb", "4e", 0.3268, 0.241, 0.4332], ["Sb", "4e", 0.3263, 0.5506, 0.0814], ["Sb", "4e", 0.3308, 0.548, 0.5721], ["Sb", "4e", 0.3441, 0.7438, 0.2581], ["O", "4e", 0.0189, 0.6116, 0.5025], ["O", "4e", 0.102, 0.6709, 0.0418], ["O", "4e", 0.3383, 0.2479, 0.5869], ["O", "4e", 0.3964, 0.6681, 0.4948], ["O", "4e", 0.4578, 0.633, 0.7147], ["O", "4e", 0.4754, 0.6164, 0.004], ["O", "4e", 0.4804, 0.1383, 0.2766], ["I", "4e", 0.0318, 0.0051, 0.7446]], "relaxed_in": "r²SCAN+rVV10", "starting_structure": "a measured one from the Crystallography Open Database"}, "ground_state": {"method": "r²SCAN+rVV10", "program": "dft", "energy_above_hull_meV_per_atom": 4, "magnetic_order": "none"}, "notes_on_the_results": {"notes": ["With spin–orbit coupling the valence top is at a point near k = (0, 0, 0.17), so the holes' masses may differ from these.", "The remaining notes are on the crystal's structure and ground state.", "The ground state's band edges weren't searched for again with spin–orbit coupling, so its gap with that may be too wide."]}, "run_times": {"this_property": ["r²SCAN+rVV10 single point with band energies, 6 runs (52 atoms, 12 k-points): from 17 s (bands at 22 k-points) to 12 min (bands at 320 k-points) on 16 vCPUs, summing to 27 min.", "BoltzTraP2, band interpolation and Boltzmann transport (52 atoms, 15 bands, 424 irreducible k-points): 18 s on 4 vCPUs (AMD EPYC).", "Together these used 7.2 vCPU-hours."]}}